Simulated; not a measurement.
{"formula": "VAl3", "space_group": "I4/mmm", "property": "relaxed structure and ground state", "method": {"name": "PBEsol", "program": "dft", "in_general": "The crystal is relaxed with density functional theory in a plane-wave PAW code, using PBEsol, a GGA functional, with spin. DFT starts from a learned potential's guess (PET-MAD or PET-OMat) where that lies near the starting structure, and from the starting structure too where the guess goes far. A few collinear magnetic orders are tried wherever a moment survives, and the relaxation keeps the starting symmetry unless such an order lowers it. All this is at 0 K, for perfectly ordered crystals, without zero-point energy, spin–orbit coupling, a Hubbard U or long-range dispersion forces."}, "structure": {"cell": {"a": 3.738, "c": 8.246}, "sites": [["V", "2a", 0, 0, 0], ["Al", "2b", 0, 0, 0.5], ["Al", "4d", 0, 0.5, 0.25]], "relaxed_in": "PBEsol", "starting_structure": "a calculated one from the Materials Project", "before_relaxation": {"space_group": "I4/mmm", "cell": {"a": 3.741, "c": 8.238}, "sites": [["V", "2a", 0, 0, 0], ["Al", "2b", 0, 0, 0.5], ["Al", "4d", 0, 0.5, 0.25]]}}, "values": {"volume_Å3_per_atom": 14.4, "density_g_per_cm3": 3.8, "formation_energy_eV_per_atom": -0.279, "band_gap_eV": 0.0, "magnetic_order": "none"}, "notes_on_the_results": {"notes": ["Relaxed VAl₃: space group I4/mmm, 4 atoms in the primitive cell, 14.40 Å³ per atom, 3.80 g/cm³", "Neighbours: V has 12 Al (4 at 2.64 and 8 at 2.78 Å) [cuboctahedron]. Al1 has 4 V at 2.64 Å and 8 Al at 2.78 Å [cuboctahedron]. Al2 has 8 Al (4 at 2.64 and 4 at 2.78 Å) and 4 V at 2.78 Å [cuboctahedron]. The shortest V–V distance is 3.74 Å.", "Formation energy: −0.279 eV per atom, from bcc V (space group Im-3m) and fcc Al (space group Fm-3m).", "Magnetism: no moments. No lower state came from starting with parallel or opposed spins.", "Band gap (PBEsol): none, as the valence and conduction bands overlap, by at least 0.17 eV. The density of states at the Fermi level, averaged over about 0.1 eV, is 0.22 per eV per atom."]}, "run_times": {"this_calculation": ["PBEsol single point, 8 runs: from 2 s (4 atoms, 147 k-points, spin-polarised) to 4 s (8 atoms, 300 k-points, spin-polarised, light settings) on 4 vCPUs (AMD EPYC), summing to 25 s.", "PBEsol relaxation, 2 runs (4 atoms, 5 steps): 4 s (600 k-points) and 9 s (3,888 k-points) on 4 vCPUs (AMD EPYC).", "PBEsol single point with band energies, 4 runs (4 atoms, 864 k-points): from 3 s (bands at 28 k-points) to 7 s (bands at 1,223 k-points) on 4 vCPUs (AMD EPYC), summing to 17 s.", "Together these used 3.7 vCPU-minutes."]}}